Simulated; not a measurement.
{"film": "amorphous In–Zn oxide (In:Zn = 1:5)", "defect": "one added H", "method": "Plane-wave PAW DFT in VASP 6.6.1, with the potentials In_d, Ga_d_GW, Zn, O and H, at 450 eV, in a periodic amorphous cell of about 72 metal atoms, made self-consistent at the one k-point (¼, ¼, ¼). Each run begins with a rough one in PBEsol, which in a charged cell gives a BRMIX warning, as it starts from neutral atoms. Every run is a single point at a structure that r²SCAN relaxed in our DFT code, in a cell that a learned potential had quenched. A defect's structure is a minimum from a search about one site. It needn't be the lowest there, nor its charge the stable one. The cell has one defect for about 100 O, and a uniform background cancels any charge. Its O are matched to the perfect film's by the least movement, which also names any vacant site, and a distance from the defect is from the nearest of that site and its H. r²SCAN and LAK are meta-GGAs, and HSE06 is a screened hybrid. A quadrupole coupling, as NMR sees it, is C_Q = eQV_zz/h, where V_zz is the largest principal value in size of the electric field gradient at the nucleus, with the atoms at rest and no spin. η is that tensor's asymmetry, from 0 to 1, and near 1 the sign of C_Q means little. Q is 2.85783 for ²H, −25.58 for ¹⁷O, 772 for ¹¹⁵In, 107 for ⁷¹Ga and 122 for ⁶⁷Zn, in mb (Pyykkö, Mol. Phys. 116, 1328, 2018), the last good to 8%. The cores are frozen, so their polarisation is left out. The atoms described are any H, any hydroxyl's O, the nearest metal to any H on metal and, where electrons are trapped, the nearby metal or pair of metals whose spheres gain most s electrons in r²SCAN. Beside an H, those must also match the metals that hold the electrons in our DFT code. If that leaves no O or no metal, the most changed one is added, which is that within 4 Å whose 1s level the defect moves most, up or down. In, Ga and Zn count as bonded to O within 2.65, 2.35 and 2.5 Å, and to H within 2.45, 2.2 and 2.25, and H to O within 1.3.", "film's_making": "The film is modelled by 6 cubic, periodic and stoichiometric cells of 150 atoms, with no surface and no hydrogen of their own. A learned potential cooled each from a melt, at 30 K/ps from 1,900 to 700 K, at no pressure. Most compositions were cooled more slowly, but those like this one then tend to crystallise. 2 more of this film's cells were dropped for beginning to crystallise. r²SCAN relaxed the cells to zero pressure, though a cube keeps a shear stress of about 1 GPa, and aged them: it put a vacancy (neutral, and +2) or a proton at each O, or a hydride beside each metal atom, relaxed, undid that and relaxed again, and kept any form that was over 0.04 eV lower with no O–O or metal–metal bond. A wider search can still find lower ones. A sputtered or ALD film isn't made so, and its structure may differ.", "known_errors": "Against PySCF's r²SCAN with all electrons in 11 small molecules, the gradients at In, Ga and Zn were on average 10 to 12% too small with the usual potentials, and 2 to 4% with semicore ones, which free the next s and p shells. With either they were about 4% too small at O, and 3% too large at H. In four cells of amorphous InGaZnO₄, semicore potentials raised In's by 10%, Ga's by 9% and Zn's by 4%. No value here is corrected for that. In five defects' cells with the usual potentials, a cutoff of 600 eV or four k-points moved an element's in r²SCAN by under 1% on average. No larger cell was tried, and no second code has repeated a film.", "lab_check": "Against seven measured couplings of Zn, Ga and O in crystalline oxides and hydroxides, r²SCAN's median miss was 20%, which misses our bar of 15%, LAK's 20% and HSE06's 18%. r²SCAN's were 20 to 26% too small at three Ga, 43% at the one Zn, and up to 17% too large at three O. With semicore potentials, which we tried afterwards, its median miss was 18%. We found none at In or H, or in a film.", "series": "Quadrupole couplings: added H atoms in amorphous In–Zn oxide (In:Zn = 1:5)", "cell": {"name": "cell 5, site 81", "atoms_with_no_defect": "In12 Zn60 O78", "side_Å": 12.18, "film's_density_g/cm³": 5.92}, "charge": "−1", "hydrogen_is": "H on metal", "atoms_within_4_Å_of_the_defect_or_described_below,_by_their_numbers_in_this_cell,_xyz_in_Å": "H 150: 0.00 0.00 0.00; Zn 53: 1.63 0.33 0.23; Zn 26: -0.38 0.32 -1.66; Zn 12: -0.84 -0.28 1.72; O 121: -1.98 -0.63 -1.44; O 81: -0.59 1.69 1.98; O 103: 1.85 -0.86 1.77; O 139: 2.74 -0.06 -1.27; Zn 63: 0.56 2.87 0.94; O 106: -0.21 -2.79 1.49; O 133: 2.31 2.12 0.51; Zn 65: -3.18 0.14 -0.08; O 80: 0.66 1.18 -2.93; O 138: -2.78 -0.71 1.67; Zn 36: 1.65 -2.75 0.99; O 118: 0.03 3.33 -0.93; O 82: -2.83 2.01 -0.05; Zn 40: -2.37 -2.53 -0.85; Zn 38: -1.79 2.78 -1.41; O 107: -0.56 -0.79 3.61; Zn 18: 1.34 -0.40 3.67; Zn 49: 3.04 -1.97 -1.63; O 144: 1.96 -3.38 -0.84", "about_this_form": ["This form came from a search for H on metal, which usually isn't the lowest at this charge: in r²SCAN a hydroxyl beside a metal–metal bond is often lower."], "nuclei": [{"nucleus": "²H of atom 150", "is": "an H on metal", "neighbours_(and_how_many_O_each_metal_has)": "Zn at 1.67 Å (3 O), Zn at 1.73 Å (2 O), Zn at 1.93 Å (3 O); nearest O at 2.52 and 2.67 Å", "C_Q_MHz": {"r²SCAN": -0.048, "LAK": -0.05, "HSE06": -0.05}, "η": {"r²SCAN": 0.37, "LAK": 0.39, "HSE06": 0.34}}, {"nucleus": "¹⁷O of atom 80", "is": "the most changed O within 4 Å", "neighbours_(and_how_many_O_each_metal_has)": "Zn at 1.86 Å (2 O), Zn at 2.01 Å (4 O), Zn at 2.01 Å (4 O), In at 2.15 Å (5 O)", "from_the_defect_Å": 3.23, "in_the_perfect_film": "Zn at 1.96 Å (4 O), Zn at 1.99 Å (4 O), Zn at 2.00 Å (4 O), In at 2.12 Å (5 O)", "moved_from_there_Å": 0.15, "in_the_perfect_film_in_r²SCAN": {"C_Q_MHz": 1.96, "η": 0.87}, "C_Q_MHz": {"r²SCAN": -2.84, "LAK": -2.84, "HSE06": -2.88}, "η": {"r²SCAN": 0.48, "LAK": 0.43, "HSE06": 0.53}}, {"nucleus": "⁶⁷Zn of atom 53", "is": "the nearest metal to an H on metal", "neighbours": "O at 1.91, 1.94 and 1.96 Å; H at 1.67 Å; nearest metal Zn at 2.76 Å", "from_the_defect_Å": 1.67, "in_the_perfect_film": "O at 1.92, 1.98, 2.00 and 2.02 Å; nearest metal Zn at 2.78 Å", "moved_from_there_Å": 0.23, "in_the_perfect_film_in_r²SCAN": {"C_Q_MHz": -14.7, "η": 0.88}, "C_Q_MHz": {"r²SCAN": 12.4, "LAK": 12.5, "HSE06": 12.5}, "η": {"r²SCAN": 0.92, "LAK": 0.95, "HSE06": 0.97}}], "other_atoms_within_4_Å": {"columns": "the atom (and its neighbours), its distance from the defect in Å, C_Q in MHz in the perfect film in r²SCAN, the same here in r²SCAN, LAK and HSE06, and η here in r²SCAN", "rows": ["Zn 26 (2 O and 1 H, was 4 O) 1.73 34.0 46.8 47.8 48.3 0.89", "Zn 12 (3 O and 1 H, was 4 O) 1.93 21.4 16.6 17.0 16.9 0.42", "O 121 (InZn3, was Zn4) 2.52 -3.44 -3.56 -3.42 -3.61 0.93", "O 81 (Zn4) 2.67 -2.00 -2.20 -2.09 -2.24 0.63", "O 103 (Zn4) 2.70 -2.57 2.42 2.35 2.47 0.98", "O 139 (InZn3) 3.03 1.54 1.73 1.64 1.79 0.38", "Zn 63 (4 O) 3.08 15.2 13.5 13.9 13.9 0.92", "O 106 (InZn2, was InZn3) 3.17 1.86 1.50 1.34 1.58 0.48", "O 133 (Zn4) 3.18 -2.92 -3.04 -2.96 3.08 0.97", "Zn 65 (4 O) 3.19 12.3 8.7 8.9 9.0 0.67", "O 138 (Zn4) 3.32 2.45 2.71 2.57 2.81 0.69", "Zn 36 (4 O) 3.36 32.6 32.4 33.1 32.7 0.37", "O 118 (Zn4) 3.46 3.42 -2.13 -2.08 -2.16 0.96", "O 82 (Zn4) 3.47 -1.80 2.16 2.05 2.20 0.77", "Zn 40 (4 O, was 5 O) 3.57 13.5 -21.5 -21.8 -22.7 0.68", "Zn 38 (4 O) 3.60 -26.2 -16.7 -16.9 -17.3 0.95", "O 107 (InZn3) 3.73 -0.79 0.96 0.94 -0.97 1.00", "Zn 18 (4 O) 3.93 31.0 30.6 31.3 30.9 0.67", "Zn 49 (4 O) 3.97 17.8 20.6 21.0 20.8 0.52", "O 144 (Zn4) 4.00 0.93 1.17 1.08 1.23 0.47"]}, "run_times": ["r²SCAN ground state, with core levels and field gradients, in VASP, 2 runs (150 to 151 atoms): 309 to 380 s each on 16 vCPUs (Intel Xeon).", "LAK ground state, with core levels and field gradients, in VASP (151 atoms): 620 s on 16 vCPUs (AMD EPYC).", "HSE06 ground state, with core levels and field gradients, in VASP (151 atoms): 1,612 s on 16 vCPUs (Intel Xeon)."]}